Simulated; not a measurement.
{"formula": "Sc3Sb2Se", "space_group": "Immm", "property": "electric field gradients and quadrupole couplings", "method": {"name": "r²SCAN", "program": "dft", "known_error": "In our tests on 74 crystals, 83 quadrupole couplings of various elements lay typically 10% from the measured ones, and within 25% four times in five, though small ones can be far off."}, "notes": ["The gradients are for atoms at rest. Vzz is the tensor's principal value of largest size. A coupling is the size of eQVzz/h, for the isotope's tabulated quadrupole moment Q (Stone, IAEA, INDC(NDS)-0833, 2021). A site's number counts its element's sites in the structure's order.", "Spin–orbit coupling is left out, which can move the gradients at and beside Sb. In our tests it moved some heavy elements' by next to nothing, and Bi's in Bi₂Se₃ by over half."], "caution": "Some of these results are doubtful; see the notes after them.", "values": {"sites": {"Sc1": {"Vzz_1e21_V_per_m2": 3.22, "asymmetry": 0.08, "isotope": "45Sc", "quadrupole_coupling_size_MHz": 17.1, "highest_NQR_line_MHz": 3.67}, "Sc2": {"Vzz_1e21_V_per_m2": -1.26, "asymmetry": 0.18, "isotope": "45Sc", "quadrupole_coupling_size_MHz": 6.72, "highest_NQR_line_MHz": 1.44}, "Sb": {"Vzz_1e21_V_per_m2": -0.35, "asymmetry": 0.57, "Vzz_axis": "along c", "isotope": "121Sb", "quadrupole_coupling_size_MHz": 4.63, "highest_NQR_line_MHz": 1.32}, "Se": {"Vzz_1e21_V_per_m2": -1.81, "asymmetry": 0.12}}}, "structure": {"cell": {"a": 4.049, "b": 5.772, "c": 12.207}, "sites": [["Sc", "2a", 0, 0, 0], ["Sc", "4i", 0, 0, 0.3406], ["Sb", "4j", 0.5, 0, 0.1691], ["Se", "2d", 0.5, 0, 0.5]], "relaxed_in": "r²SCAN", "starting_structure": "a calculated one from the Alexandria database"}, "ground_state": {"method": "r²SCAN", "program": "dft", "energy_above_hull_meV_per_atom": 20, "magnetic_order": "none"}, "notes_on_the_results": {"notes": ["At Sb, a coarser mesh of k-points changes the gradient by 20%.", "By Löwdin's projections, Sb's p orbital along the axis of Vzz holds 1.38 electrons, and the two across it 1.37 each on average. These counts move charge from anions to cations, so they compare only between sites with like neighbours, and to about 0.03 electron. In our tests an imbalance of under 0.2 electron followed the gradient poorly.", "At Sc1, Sc2 and Se, a coarser mesh of k-points may change the gradient by up to a quarter, or by 0.04 × 10²¹ V/m² where it is small."]}, "run_times": {"this_property": ["r²SCAN single point with electric field gradients (6 atoms, 2,880 k-points): 12 s on 16 vCPUs (AMD EPYC).", "r²SCAN single point with electric field gradients (6 atoms, 1,296 k-points): 28 s on 4 vCPUs (AMD EPYC).", "r²SCAN single point (6 atoms, 576 k-points): 13 s on 4 vCPUs (AMD EPYC).", "Together these used 5.9 vCPU-minutes."]}}